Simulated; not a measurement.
{"material": "amorphous SiO₂/largely crystalline HfO₂ with an oxide layer of 75% Ti and 25% Mg", "family": "dipole layers between amorphous silica and largely crystalline hafnia", "design": {"dopant": "Mg", "codopant": "Ti", "share": 75}, "added_cations_1e14_per_cm2": {"Mg": 1.81, "Ti": 5.44}, "method": "Learned potentials made this structure. NEP89 quenched the two films, and PET-MAD relaxed them, and then, with every mass set to 25 u, melted the middle of the stack at 5000 K, held it at 3200 K for 4.5 ps, cooled it to 1400 K in 9 ps and then to 100 K, and relaxed it. r²SCAN at 500 eV (PAW, Γ point, dipole correction) then relaxed it for up to 12 steps, towards 0.12 eV/Å. Atoms tagged 0 stayed where the potentials put them, and those tagged 2 moved as one body. The undoped stacks' and crystalline oxides' values were calculated beforehand in the DFT code, with the same PAW files. A threshold shift is the vacuum step of a blank, which is the same stack with a layer of HfO₂, less this stack's.", "check_against_measurements": "This method missed its check: for six elements, differences between mean shifts were 0.32 V off, where 0.25 was allowed and predicting no change gives 0.44. That supports a large change's direction, and not its size. The other quantities are unchecked. Measured with Ti alone, in other stacks: about +0.25 V for 1 nm of its oxide (Maeng et al., Applied Physics Letters 96, 082905, 2010).", "limits": "There is no silicon channel, gate metal or fixed charge, and the layer was put at the interface by hand. The potentials have no explicit long-range electrostatics. PET-MAD's energies favour large dipoles more than r²SCAN's do, so it probably exaggerates differences between layers. The slab's free faces can set its gap. The melt's height is fixed by an assumed volume for each oxide, which the added thickness mostly repeats.", "note": "This is one small glass. Its step scatters from glass to glass by 0.6 to 1.2 V, depending on the layer, so only the mean of many is a prediction. A state's shares are as the DFT code divides it among the atoms, and another division would give other shares.", "zero_of_the_shifts": "The blank only adds HfO₂ to HfO₂, which should shift nothing, yet its vacuum step lies 0.26 ± 0.05 V from that of the stack with no layer, for an unknown cause. So the zero of these shifts is unsure by about that much, and those from the blank were mostly more negative than the measured ones. This layer's mean shift is negative from the blank and positive from the stack with no layer, so the calculation doesn't show which way it moves a threshold.", "threshold_shift_of_all_cells_V": {"mean": -0.209, "standard_error": 0.064, "cells": 125, "mean_from_the_stack_with_no_layer": 0.057}, "r2SCAN": {"vacuum_step_hafnia_less_silica_eV": -1.168, "slab_gap_eV": 2.67, "highest_filled_state_shares": {"O": 0.95, "Si": 0.0, "Hf": 0.05, "Ti": 0.0, "Mg": 0.0}, "lowest_empty_state_shares": {"O": 0.18, "Si": 0.01, "Hf": 0.01, "Ti": 0.81, "Mg": 0.0}, "threshold_shift_V": -0.756, "largest_force_left_eV_per_angstrom": 0.456, "dopants": {"Mg": {"effective_coordination_number": 4.0, "oxygen_bond_angstrom": 1.994, "share_of_its_oxygens_on_Si": 0.33, "share_of_its_oxygens_on_Hf": 0.5}, "Ti": {"effective_coordination_number": 4.34, "oxygen_bond_angstrom": 1.863, "share_of_its_oxygens_on_Si": 0.38, "share_of_its_oxygens_on_Hf": 0.5}}, "Si_O_Si_bridges": 42, "oxygens_on_one_Si": 12, "O_O_bonds": 0}, "structure_from_the_learned_potentials": {"cell_angstrom": [10.5, 10.5, 29.0], "elements": "O O O O O Si O Si O O O O Si O Si O Si O Si O O O O Si O Si Si Si O Si O O O Si O Si Si O Si Si O O Si O O Si O Si O O O O O O O Si Si O O O O Si O O O O O O Si O O Si O O O O Hf O Hf Hf Hf Hf O O O O O O O Hf O O O O O O Hf O Hf Hf O O O O O O Hf O O O O Hf O Hf O O O Hf O Hf O O O O Hf O O O O O Hf Hf Hf O O Hf Hf O O Hf O Hf Hf Hf O O Ti Mg Ti O Ti O Mg O Ti Ti O O O Ti O O O O O O", "tags": "1110100010101001100111111110100100011111110100100011001110100000010000101121112222212122212111212212111121221121212122222211221222121111121121121111111111111111111111", "positions_angstrom": [[4.488, 1.565, 10.722], [2.546, 7.621, 9.937], [5.072, 5.632, 11.707], [7.817, 4.798, 8.146], [0.3, 7.809, 11.185], [1.522, 1.25, 6.395], [5.402, 3.393, 7.889], [4.64, 0.647, 6.526], [6.739, 10.065, 12.78], [2.52, 8.545, 5.575], [3.828, 4.618, 9.869], [1.077, 5.396, 6.876], [4.655, 0.326, 9.66], [9.558, 6.74, 8.107], [8.636, 4.002, 6.99], [9.283, 1.035, 9.326], [1.879, 7.45, 11.389], [3.071, 0.876, 6.281], [10.462, 2.067, 8.748], [2.423, 8.47, 12.512], [9.751, 7.102, 15.493], [7.25, 6.489, 9.862], [4.06, 0.286, 17.99], [9.194, 5.185, 11.922], [4.921, 2.11, 13.393], [9.055, 7.383, 14.055], [3.481, 6.187, 15.746], [1.106, 8.886, 6.292], [7.557, 5.232, 12.073], [4.436, 5.568, 5.894], [0.708, 10.421, 5.832], [0.436, 2.394, 10.291], [4.964, 9.688, 5.893], [10.241, 6.297, 6.688], [1.336, 2.779, 5.79], [6.832, 9.268, 11.393], [3.617, 4.965, 11.414], [8.376, 9.007, 10.957], [3.838, 2.035, 12.167], [9.823, 8.993, 11.737], [2.366, 5.94, 11.782], [9.529, 5.347, 10.327], [2.011, 4.146, 6.422], [9.544, 8.784, 13.334], [1.316, 8.785, 7.919], [4.153, 4.334, 8.374], [8.768, 1.688, 11.996], [5.995, 3.208, 6.365], [0.04, 7.7, 5.91], [4.352, 5.691, 7.515], [9.637, 6.32, 12.984], [7.444, 7.39, 14.28], [7.597, 3.036, 6.259], [9.241, 5.176, 6.02], [3.188, 10.103, 9.602], [9.83, 1.258, 10.875], [6.526, 6.236, 11.315], [9.753, 3.099, 7.731], [6.252, 7.778, 11.927], [5.626, 4.54, 5.5], [3.855, 8.33, 7.814], [4.02, 8.399, 6.184], [4.667, 7.1, 5.448], [5.421, 1.825, 5.761], [1.115, 1.322, 7.94], [5.862, 9.868, 10.244], [2.792, 3.655, 7.775], [5.012, 0.698, 8.11], [2.661, 8.774, 8.836], [3.067, 4.83, 5.38], [3.297, 3.556, 12.113], [8.626, 5.834, 9.076], [0.354, 8.065, 17.897], [7.97, 5.1, 17.674], [2.26, 1.993, 23.619], [1.988, 1.736, 16.134], [4.025, 6.461, 19.239], [3.963, 6.247, 17.315], [7.51, 8.39, 23.192], [2.258, 5.804, 22.097], [0.509, 8.391, 23.194], [0.51, 3.14, 23.194], [7.51, 6.917, 21.804], [7.617, 2.518, 17.936], [0.509, 9.642, 21.61], [9.525, 9.869, 15.981], [0.51, 1.669, 21.804], [5.761, 7.245, 23.618], [0.51, 4.392, 21.611], [2.421, 1.529, 18.027], [9.258, 9.684, 23.565], [1.571, 9.82, 15.014], [9.431, 4.178, 14.963], [9.132, 8.307, 19.683], [9.259, 1.993, 23.618], [9.385, 0.299, 19.91], [4.01, 8.39, 23.195], [7.509, 1.668, 21.804], [5.771, 1.541, 18.249], [5.759, 5.804, 22.096], [5.449, 8.179, 19.385], [2.224, 0.271, 19.922], [2.296, 5.514, 19.914], [7.694, 7.953, 17.622], [2.259, 7.244, 23.62], [9.346, 5.756, 19.938], [5.758, 0.555, 22.093], [9.259, 7.243, 23.619], [5.834, 0.22, 19.94], [6.52, 9.54, 15.357], [4.007, 4.39, 21.613], [9.58, 1.77, 18.553], [7.509, 9.641, 21.608], [9.289, 6.76, 18.173], [4.008, 9.64, 21.611], [9.226, 3.3, 19.739], [2.257, 9.685, 23.568], [2.259, 0.555, 22.094], [0.51, 6.918, 21.805], [9.26, 0.555, 22.093], [5.759, 1.994, 23.619], [5.759, 4.436, 23.57], [5.851, 2.904, 19.631], [3.458, 4.616, 15.275], [7.509, 3.14, 23.194], [4.01, 1.668, 21.805], [4.026, 2.877, 17.653], [4.009, 6.916, 21.808], [7.507, 4.391, 21.611], [2.256, 4.435, 23.571], [6.176, 0.867, 14.265], [9.26, 5.804, 22.095], [7.278, 9.125, 19.516], [5.795, 5.63, 19.923], [5.493, 1.517, 16.054], [3.973, 9.6, 19.579], [8.014, 3.603, 16.213], [9.259, 4.433, 23.567], [2.722, 8.116, 19.358], [0.53, 4.542, 19.482], [5.76, 9.686, 23.567], [0.463, 9.376, 19.415], [7.314, 4.193, 19.473], [4.01, 3.139, 23.195], [9.678, 2.1, 16.562], [4.472, 9.719, 13.984], [2.704, 9.905, 13.579], [0.382, 5.4, 15.649], [0.395, 0.865, 15.73], [0.641, 0.299, 17.899], [7.915, 9.382, 16.53], [1.961, 6.704, 15.556], [0.791, 8.291, 15.993], [7.375, 10.469, 17.928], [4.534, 3.225, 15.896], [5.785, 8.24, 14.132], [0.059, 10.395, 11.424], [9.964, 3.891, 12.409], [1.014, 2.721, 18.84], [9.31, 2.642, 13.559], [6.058, 4.075, 15.913], [0.105, 1.544, 14.084], [4.612, 7.091, 14.877], [7.709, 2.171, 14.536], [2.712, 0.965, 12.633], [0.202, 5.308, 17.654]]}, "structure_after_r2SCAN": {"cell_angstrom": [10.5, 10.5, 29.0], "elements": "O O O O O Si O Si O O O O Si O Si O Si O Si O O O O Si O Si Si Si O Si O O O Si O Si Si O Si Si O O Si O O Si O Si O O O O O O O Si Si O O O O Si O O O O O O Si O O Si O O O O Hf O Hf Hf Hf Hf O O O O O O O Hf O O O O O O Hf O Hf Hf O O O O O O Hf O O O O Hf O Hf O O O Hf O Hf O O O O Hf O O O O O Hf Hf Hf O O Hf Hf O O Hf O Hf Hf Hf O O Ti Mg Ti O Ti O Mg O Ti Ti O O O Ti O O O O O O", "tags": "1110100010101001100111111110100100011111110100100011001110100000010000101121112222212122212111212212111121221121212122222211221222121111121121121111111111111111111111", "positions_angstrom": [[4.592, 1.608, 10.58], [2.63, 7.559, 9.881], [5.112, 5.789, 11.655], [7.817, 4.798, 8.146], [0.427, 7.761, 11.115], [1.522, 1.25, 6.395], [5.402, 3.393, 7.889], [4.64, 0.647, 6.526], [7.01, 10.04, 12.834], [2.52, 8.545, 5.575], [3.884, 4.569, 9.888], [1.077, 5.396, 6.876], [4.724, 0.284, 9.655], [9.558, 6.74, 8.107], [8.636, 4.002, 6.99], [9.292, 1.083, 9.399], [1.999, 7.398, 11.346], [3.071, 0.876, 6.281], [10.462, 2.067, 8.748], [2.57, 8.445, 12.431], [10.452, 7.101, 15.329], [7.299, 6.531, 9.878], [4.681, 0.203, 17.947], [9.229, 5.2, 11.902], [5.512, 2.016, 13.034], [9.506, 7.534, 14.085], [4.114, 6.164, 15.746], [1.106, 8.886, 6.292], [7.585, 5.128, 12.043], [4.436, 5.568, 5.894], [0.708, 10.421, 5.832], [0.524, 2.431, 10.253], [4.964, 9.688, 5.893], [10.241, 6.297, 6.688], [1.336, 2.779, 5.79], [7.017, 9.275, 11.42], [3.729, 4.958, 11.428], [8.555, 9.059, 10.937], [4.185, 2.037, 12.109], [10.044, 9.02, 11.647], [2.434, 5.882, 11.783], [9.543, 5.339, 10.306], [2.011, 4.146, 6.422], [9.946, 8.883, 13.261], [1.316, 8.785, 7.919], [4.153, 4.334, 8.374], [9.071, 1.666, 12.146], [5.995, 3.208, 6.365], [0.04, 7.7, 5.91], [4.352, 5.691, 7.515], [9.545, 6.43, 12.896], [8.023, 7.834, 14.701], [7.597, 3.036, 6.259], [9.241, 5.176, 6.02], [3.252, 10.06, 9.637], [9.991, 1.278, 10.898], [6.626, 6.246, 11.346], [9.753, 3.099, 7.731], [6.575, 7.77, 12.072], [5.626, 4.54, 5.5], [3.855, 8.33, 7.814], [4.02, 8.399, 6.184], [4.667, 7.1, 5.448], [5.421, 1.825, 5.761], [1.115, 1.322, 7.94], [5.932, 9.83, 10.328], [2.792, 3.655, 7.775], [5.012, 0.698, 8.11], [2.661, 8.774, 8.836], [3.067, 4.83, 5.38], [3.611, 3.554, 12.208], [8.626, 5.834, 9.076], [0.974, 8.023, 17.876], [8.625, 5.091, 17.74], [2.906, 1.88, 23.594], [2.522, 1.692, 16.131], [4.658, 6.355, 19.244], [4.58, 6.059, 17.318], [8.156, 8.278, 23.167], [2.905, 5.692, 22.072], [1.156, 8.279, 23.17], [1.156, 3.028, 23.169], [8.156, 6.805, 21.779], [8.208, 2.453, 17.9], [1.155, 9.53, 21.585], [9.894, 9.936, 15.9], [1.157, 1.556, 21.779], [6.407, 7.133, 23.593], [1.156, 4.279, 21.587], [3.012, 1.422, 18.006], [9.904, 9.572, 23.54], [1.984, 9.805, 14.994], [10.035, 4.209, 14.974], [9.761, 8.23, 19.697], [9.905, 1.88, 23.593], [9.967, 0.218, 19.866], [4.657, 8.278, 23.17], [8.155, 1.555, 21.779], [6.377, 1.458, 18.262], [6.405, 5.691, 22.071], [6.1, 8.091, 19.348], [2.839, 0.16, 19.867], [2.935, 5.411, 19.895], [8.347, 7.928, 17.602], [2.906, 7.131, 23.595], [10.024, 5.683, 19.939], [6.405, 0.442, 22.069], [9.906, 7.131, 23.595], [6.447, 0.136, 19.922], [6.79, 9.796, 15.387], [4.654, 4.278, 21.588], [10.183, 1.704, 18.524], [8.155, 9.529, 21.583], [9.915, 6.727, 18.214], [4.654, 9.528, 21.586], [9.852, 3.223, 19.71], [2.903, 9.573, 23.543], [2.905, 0.443, 22.07], [1.156, 6.806, 21.78], [9.906, 0.443, 22.068], [6.406, 1.882, 23.594], [6.405, 4.323, 23.545], [6.522, 2.762, 19.681], [4.089, 4.616, 15.192], [8.156, 3.027, 23.17], [4.656, 1.556, 21.78], [4.568, 2.826, 17.843], [4.655, 6.804, 21.783], [8.153, 4.278, 21.586], [2.903, 4.322, 23.546], [6.704, 1.072, 14.225], [9.906, 5.692, 22.07], [7.909, 9.078, 19.434], [6.44, 5.521, 19.902], [5.817, 1.704, 15.9], [4.616, 9.496, 19.541], [8.644, 3.659, 16.293], [9.905, 4.321, 23.543], [3.397, 7.997, 19.303], [1.168, 4.457, 19.454], [6.406, 9.573, 23.542], [1.05, 9.326, 19.391], [7.93, 4.1, 19.491], [4.656, 3.027, 23.171], [10.281, 2.138, 16.55], [4.727, 9.569, 13.93], [3.009, 9.854, 13.493], [1.013, 5.4, 15.644], [0.929, 0.886, 15.689], [1.193, 0.226, 17.844], [8.348, 9.276, 16.341], [2.608, 6.692, 15.563], [1.445, 8.227, 16.001], [7.85, 10.387, 17.84], [5.109, 3.41, 16.157], [6.186, 8.446, 14.19], [0.292, 10.397, 11.264], [10.159, 4.0, 12.373], [1.619, 2.627, 18.814], [9.797, 2.726, 13.611], [6.68, 4.174, 16.175], [0.626, 1.615, 14.052], [5.232, 7.112, 14.959], [8.204, 2.33, 14.612], [3.102, 0.97, 12.668], [0.829, 5.275, 17.638]]}, "run_times": ["melt and quench of 2 cells with the learned potential PET-MAD, 64 runs (166 atoms): 2,293 to 5,733 s each on 4 vCPUs (AMD EPYC, Intel Xeon).", "r²SCAN relaxation, 127 runs (166 atoms): 90 to 1,188 s each on 16 vCPUs (AMD EPYC, Intel Xeon).", "HSE06 single point, 4 runs (166 atoms): 429 to 590 s each on 16 vCPUs (AMD EPYC)."]}